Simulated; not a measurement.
{"formula": "Ru2VSi", "space_group": "Fm-3m", "property": "cell", "units": {"volume": "Å³ per atom", "a": "Å"}, "notes": ["A calculated cell leaves out zero-point and thermal expansion, unless its method names them.", "The starting structure is a calculated one from the Materials Project, with 4 atoms in the primitive cell.", "Each ground state has the lowest of a few collinear magnetic orders, which needn't be the real crystal's.", "A method without structure_from relaxed the crystal itself. Its time sums all of its runs on this crystal, with any search of magnetic orders. A method with structure_from starts from that ground state, whose runs its time leaves out, and so does one with relaxed_again_from, which then relaxes the crystal by its own method. Runs on elements and free atoms, which many crystals share, are mostly left out too. Machines differ, so like runs' times can differ severalfold. K-points are counted before symmetry."], "calculated": {"learned potentials": [{"method": "MACE-MPA-0 (a learned potential that was trained on PBE), at its own relaxed structure and not DFT's", "program": "UPET 0.3.1; MACE 0.3.16; ASE 3.30", "calculation": "a look by learned potentials", "values": {"volume": 12.95}, "vCPU_hours": 0.35, "longest_run": "The learned potentials MACE-MPA-0, PET-MAD, PET-OMat and PET-OMATPES, relaxation in each (16 atoms): 35 s on 4 vCPUs (Intel Xeon)", "time_is_shared_with": ["PET-OMATPES", "PET-OMat"]}, {"method": "PET-OMat (a learned potential that was trained on PBE), at its own relaxed structure and not DFT's", "program": "UPET 0.3.1; MACE 0.3.16; ASE 3.30", "calculation": "a look by learned potentials", "values": {"volume": 13.08}, "vCPU_hours": 0.35, "longest_run": "The learned potentials MACE-MPA-0, PET-MAD, PET-OMat and PET-OMATPES, relaxation in each (16 atoms): 35 s on 4 vCPUs (Intel Xeon)", "time_is_shared_with": ["PET-OMATPES", "MACE-MPA-0"]}, {"method": "PET-OMATPES (a learned potential that was trained on r²SCAN), at its own relaxed structure and not DFT's", "program": "UPET 0.3.1; MACE 0.3.16; ASE 3.30", "calculation": "a look by learned potentials", "values": {"volume": 12.87}, "vCPU_hours": 0.35, "longest_run": "The learned potentials MACE-MPA-0, PET-MAD, PET-OMat and PET-OMATPES, relaxation in each (16 atoms): 35 s on 4 vCPUs (Intel Xeon)", "time_is_shared_with": ["PET-OMat", "MACE-MPA-0"]}], "the local density approximation": [{"method": "LDA", "program": "our DFT code", "values": {"volume": 12.38, "a": 5.83}, "magnetic_order": "antiferromagnetic", "vCPU_hours": 0.3, "longest_run": "Our DFT code, LDA single point (16 atoms, 216 k-points, spin-polarised, light settings): 39 s on 4 vCPUs (Intel Xeon)"}], "GGAs": [{"method": "AM05", "program": "VASP 6.6.1", "values": {"volume": 12.58, "a": 5.86}, "magnetic_order": "antiferromagnetic"}, {"method": "BLYP", "program": "our DFT code", "values": {"volume": 13.62, "a": 6.017}, "magnetic_order": "antiferromagnetic", "vCPU_hours": 0.53, "longest_run": "Our DFT code, BLYP relaxation (8 atoms, 2,048 k-points, spin-polarised, 4 steps): 49 s on 16 vCPUs (Intel Xeon)"}, {"method": "PBE", "program": "VASP 6.6.1", "values": {"volume": 13.05, "a": 5.932}, "magnetic_order": "antiferromagnetic"}, {"method": "PBE", "program": "our DFT code", "values": {"volume": 13.05, "a": 5.932}, "magnetic_order": "antiferromagnetic", "vCPU_hours": 0.31, "longest_run": "Our DFT code, PBE single point (8 atoms, 2,048 k-points, spin-polarised): 65 s on 4 vCPUs (Intel Xeon)"}, {"method": "PBEsol", "program": "our DFT code", "values": {"volume": 12.65, "a": 5.871}, "magnetic_order": "antiferromagnetic", "vCPU_hours": 0.27, "longest_run": "Our DFT code, PBEsol single point (8 atoms, 2,048 k-points, spin-polarised): 23 s on 4 vCPUs (AMD EPYC)"}, {"method": "PBEsol", "program": "VASP 6.6.1", "values": {"volume": 12.65, "a": 5.872}, "magnetic_order": "antiferromagnetic"}, {"method": "revPBE", "program": "our DFT code", "values": {"volume": 13.2, "a": 5.956}, "magnetic_order": "antiferromagnetic", "vCPU_hours": 0.28, "longest_run": "Our DFT code, revPBE single point (8 atoms, 2,048 k-points, spin-polarised): 29 s on 4 vCPUs (AMD EPYC)"}, {"method": "RPBE", "program": "our DFT code", "values": {"volume": 13.26, "a": 5.965}, "magnetic_order": "antiferromagnetic", "vCPU_hours": 0.38, "longest_run": "Our DFT code, RPBE single point (8 atoms, 2,048 k-points, spin-polarised): 53 s on 4 vCPUs (Intel Xeon)"}], "GGAs with dispersion forces": [{"method": "BEEF-vdW", "program": "VASP 6.6.1", "values": {"volume": 13.11, "a": 5.942}, "magnetic_order": "antiferromagnetic"}, {"method": "optB86b-vdW", "program": "VASP 6.6.1", "values": {"volume": 12.87, "a": 5.905}, "magnetic_order": "antiferromagnetic"}, {"method": "optB88-vdW", "program": "VASP 6.6.1", "values": {"volume": 13.09, "a": 5.938}, "magnetic_order": "antiferromagnetic"}, {"method": "PBE+D3", "program": "our DFT code", "values": {"volume": 12.66, "a": 5.872}, "magnetic_order": "antiferromagnetic", "vCPU_hours": 0.36, "longest_run": "Our DFT code, PBE+D3 single point (16 atoms, 216 k-points, spin-polarised, light settings): 41 s on 4 vCPUs (Intel Xeon)"}, {"method": "rev-vdW-DF2", "program": "VASP 6.6.1", "values": {"volume": 12.89, "a": 5.908}, "magnetic_order": "antiferromagnetic"}, {"method": "revPBE+D3", "program": "our DFT code", "values": {"volume": 12.45, "a": 5.84}, "magnetic_order": "antiferromagnetic", "vCPU_hours": 0.4, "longest_run": "Our DFT code, revPBE+D3 relaxation (4 atoms, 16×16×16 k-mesh, spin-polarised, 4 steps): 32 s on 4 vCPUs (Intel Xeon)"}, {"method": "rVV10", "program": "VASP 6.6.1", "values": {"volume": 13.3, "a": 5.97}, "magnetic_order": "antiferromagnetic"}, {"method": "vdW-DF-cx", "program": "VASP 6.6.1", "values": {"volume": 12.73, "a": 5.884}, "magnetic_order": "antiferromagnetic"}, {"method": "vdW-DF2", "program": "VASP 6.6.1", "values": {"volume": 13.9, "a": 6.059}, "magnetic_order": "antiferromagnetic, undecided"}, {"method": "vdW-DF3-opt2", "program": "VASP 6.6.1", "values": {"volume": 12.85, "a": 5.902}, "magnetic_order": "antiferromagnetic"}], "meta-GGAs": [{"method": "LAK", "program": "VASP 6.6.1", "values": {"volume": 13.22, "a": 5.959}, "magnetic_order": "antiferromagnetic"}, {"method": "MS2", "program": "VASP 6.6.1", "notes": ["In our tests on magnetic metals, MS2's runs in VASP on one structure settled in states up to 0.17 eV per atom apart."], "values": {"volume": 12.8, "a": 5.894}, "magnetic_order": "antiferromagnetic"}, {"method": "OFR2", "program": "VASP 6.6.1", "values": {"volume": 12.71, "a": 5.881}, "magnetic_order": "antiferromagnetic, undecided"}, {"method": "revTPSS", "program": "VASP 6.6.1", "values": {"volume": 12.7, "a": 5.879}, "magnetic_order": "antiferromagnetic"}, {"method": "r²SCAN", "program": "our DFT code", "values": {"volume": 12.81, "a": 5.897}, "magnetic_order": "antiferromagnetic, undecided", "vCPU_hours": 0.38, "longest_run": "Our DFT code, r²SCAN single point (8 atoms, 432 k-points, spin-polarised, light settings): 32 s on 4 vCPUs (Intel Xeon)"}, {"method": "r²SCAN", "program": "VASP 6.6.1", "values": {"volume": 12.81, "a": 5.896}, "magnetic_order": "antiferromagnetic, undecided"}, {"method": "r²SCAN", "program": "ABINIT 10.8.3", "values": {"volume": 12.86, "a": 5.903}, "magnetic_order": "antiferromagnetic, undecided"}, {"method": "r²SCAN+D3", "program": "our DFT code", "values": {"volume": 12.64, "a": 5.87}, "magnetic_order": "antiferromagnetic", "vCPU_hours": 0.52, "longest_run": "Our DFT code, r²SCAN+D3 single point (16 atoms, 216 k-points, spin-polarised, light settings): 51 s on 4 vCPUs (Intel Xeon)"}, {"method": "r²SCAN+D4", "program": "our DFT code", "values": {"volume": 12.73, "a": 5.884}, "magnetic_order": "antiferromagnetic, undecided", "vCPU_hours": 0.35, "longest_run": "Our DFT code, r²SCAN+D4 single point (16 atoms, 216 k-points, spin-polarised, light settings): 27 s on 4 vCPUs (AMD EPYC)"}, {"method": "r²SCAN+rVV10", "program": "our DFT code", "values": {"volume": 12.73, "a": 5.884}, "magnetic_order": "antiferromagnetic, undecided", "vCPU_hours": 0.54, "longest_run": "Our DFT code, r²SCAN+rVV10 single point (8 atoms, 432 k-points, spin-polarised, light settings): 31 s on 4 vCPUs (Intel Xeon)"}, {"method": "SCAN", "program": "VASP 6.6.1", "values": {"volume": 12.68, "a": 5.875}, "magnetic_order": "antiferromagnetic, undecided"}], "hybrid functionals": [{"method": "B3LYP", "program": "our DFT code", "values": {"volume": 13.22, "a": 5.959}, "magnetic_order": "antiferromagnetic", "vCPU_hours": 4.1, "longest_run": "Our DFT code, B3LYP relaxation (8 atoms, 216 k-points, spin-polarised, 5 steps): 4.4 min on 16 vCPUs (AMD EPYC)"}, {"method": "HSE06", "program": "our DFT code", "values": {"volume": 12.74, "a": 5.886}, "magnetic_order": "antiferromagnetic", "vCPU_hours": 3.1, "longest_run": "Our DFT code, HSE06 relaxation (8 atoms, 216 k-points, spin-polarised, 4 steps): 3.6 min on 16 vCPUs (AMD EPYC)"}, {"method": "HSE06+D3", "program": "our DFT code", "values": {"volume": 12.29, "a": 5.815}, "magnetic_order": "antiferromagnetic", "vCPU_hours": 5.7, "longest_run": "Our DFT code, HSE06+D3 relaxation (8 atoms, 216 k-points, spin-polarised, 5 steps): 9.8 min on 16 vCPUs (AMD EPYC)"}, {"method": "HSEsol", "program": "our DFT code", "values": {"volume": 12.51, "a": 5.849}, "magnetic_order": "antiferromagnetic", "vCPU_hours": 3.7, "longest_run": "Our DFT code, HSEsol relaxation (8 atoms, 216 k-points, spin-polarised, 5 steps): 5.6 min on 16 vCPUs (AMD EPYC)"}, {"method": "PBE0", "program": "our DFT code", "values": {"volume": 12.75, "a": 5.886}, "magnetic_order": "antiferromagnetic", "vCPU_hours": 5.1, "longest_run": "Our DFT code, PBE0 single point (8 atoms, 245 k-points, spin-polarised): 7.5 min on 16 vCPUs (Intel Xeon)"}, {"method": "r²SCAN0", "program": "our DFT code", "values": {"volume": 12.62, "a": 5.867}, "magnetic_order": "antiferromagnetic", "vCPU_hours": 5.0, "longest_run": "Our DFT code, r²SCAN0 relaxation (4 atoms, 432 k-points, spin-polarised, 5 steps): 4.2 min on 16 vCPUs (AMD EPYC)"}, {"method": "r²SCANh", "program": "our DFT code", "values": {"volume": 12.77, "a": 5.89}, "magnetic_order": "antiferromagnetic", "vCPU_hours": 3.1, "longest_run": "Our DFT code, r²SCANh relaxation (8 atoms, 216 k-points, spin-polarised, 4 steps): 3.3 min on 16 vCPUs (AMD EPYC)"}]}, "without_a_value": [{"methods": ["PBE+U in our DFT code"], "why": "Our set-up doesn't run it: PBE+U's Hubbard U and elements' energies were fitted to oxides, and don't hold in an alloy."}, {"methods": ["r²SCAN-L in VASP"], "why": "It gave no result. The electrons settled in another state when the bands were calculated."}]}